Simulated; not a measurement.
{"formula": "CuZn2SbSe4", "space_group": "I-42m", "property": "lattice thermal conductivity", "of": {"temperature_K": 300}, "method": {"name": "harmonic phonons by finite displacements in r²SCAN+rVV10", "program": "Our DFT code for the forces and phonopy 4.13 for the interpolation, with our own scripts for the force constants and sums", "known_error": "In our tests of r²SCAN, 11 of 136 crystals with a measured structure had an imaginary mode, and in 7 crystals whose lowest mode was at 20i to 73i cm⁻¹, VASP's lay within 9 cm⁻¹ of it."}, "notes": ["Wavevectors q are in the reciprocal axes of the conventional cell.", "The values leave out spin–orbit coupling.", "The remaining notes are on the crystal's structure and ground state.", "r²SCAN+rVV10 puts Cu's and Ag's filled d levels too high, so such a compound's gap is typically 0.6 to 1.1 eV too narrow, and can close."], "structure": {"cell": {"a": 5.808, "c": 11.644}, "sites": [["Cu", "2a", 0, 0, 0], ["Zn", "4d", 0, 0.5, 0.25], ["Sb", "2b", 0, 0, 0.5], ["Se", "8i", 0.2212, 0.2212, 0.1343]], "relaxed_in": "r²SCAN+rVV10", "starting_structure": "a calculated one from the Alexandria database"}, "values": {"conductivity_W_per_m_K": null}, "ground_state": {"method": "r²SCAN+rVV10", "program": "our DFT code", "energy_above_hull_meV_per_atom": 135, "magnetic_order": "none"}, "notes_on_the_results": {"notes": ["No conductivity was calculated, since the Boltzmann equation needs every phonon to be real.", "There are imaginary modes at 2 of the 4 wavevectors that were calculated. The lowest calculated mode is 33i cm⁻¹ at the zone-boundary point q = (0, 0, 1). It has 63% of its kinetic energy on Se, 23% on Zn and 15% on Sb, and moves the atoms mostly perpendicular to c. So the crystal would distort at 0 K, unless zero-point motion prevents it. Heat can make such a structure stable, which harmonic phonons can't show."]}, "run_times": {"this_property": ["Our DFT code, r²SCAN+rVV10 single point (8 atoms, 256 k-points): 33 s on 4 vCPUs (Intel Xeon).", "Our DFT code, r²SCAN+rVV10 single point, 34 runs: from 11 s (8 atoms, 256 k-points) to 89 s (16 atoms, 128 k-points) on 16 vCPUs, summing to 19 min.", "Our DFT code, r²SCAN DFPT permittivity and Born charges with their ground state (8 atoms, 147 k-points, further k-points of its own for the field's response): 16 s on 16 vCPUs (AMD EPYC).", "phonopy, phonon spectrum and thermal properties from given force constants (8 atoms): 2 s on 4 vCPUs (AMD EPYC).", "phonopy, phonon density of states from given force constants (8 atoms): 1 s on 4 vCPUs (AMD EPYC).", "Together these used 5.1 vCPU-hours."]}}